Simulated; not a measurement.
{"title": "SiH₃CH₃(g) → SiH₂CH₃* + H*, at two neighbouring rebonded atoms at a step's foot (bare Si and bare Ge) on otherwise H-covered Si(001)-2×1 with rebonded SB steps", "sort": "dissociative adsorption", "process": "epitaxy on Si from the vapour, or its doping, pretreatment or contamination", "equation": "SiH₃CH₃(g) → SiH₂CH₃* + H*", "surface": "H-covered Si(001)-2×1 with rebonded SB steps: a strip of the top layer, three dimers long, that repeats every eight surface spacings. The steps cross its dimer rows, and the lower terrace's first atoms are bonded to their edges. Each dangling bond bears H, except at the reacting site. The site is two neighbouring rebonded atoms at a step's foot (Si and Ge), which are bare. What it costs to uncover a site isn't counted. In the equation, * marks a group on the surface.", "molecules": ["methylsilane"], "series": [{"series": "dissociative adsorption, as the face changes (reaction: SiH₃CH₃(g) → SiH₂CH₃* + H*; crystal: Si; cover of the other sites: H; site's atoms: Si and Ge)", "what_changes": "the face", "here": "(001)-2×1 with rebonded SB steps, at two neighbouring rebonded atoms at a step's foot (bare Si and bare Ge)"}, {"series": "dissociative adsorption, as the site's atoms change (reaction: SiH₃CH₃(g) → SiH₂CH₃* + H*; crystal: Si; face: (001)-2×1 with rebonded SB steps; cover of the other sites: H; site: two neighbouring rebonded atoms at a step's foot)", "what_changes": "the site's atoms", "here": "at two neighbouring rebonded atoms at a step's foot (bare Si and bare Ge)"}, {"series": "dissociative adsorption, as the reaction changes (crystal: Si; face: (001)-2×1 with rebonded SB steps; cover of the other sites: H; at two neighbouring rebonded atoms at a step's foot (bare Si and bare Ge))", "what_changes": "the reaction", "here": "SiH₃CH₃(g) → SiH₂CH₃* + H*"}], "method": {"slab": "The slab has 7 atomic layers, and was built at the bulk's r²SCAN+rVV10 lattice constants. Its lowest two layers are held, as is the underside's ending of H. The top's reconstruction and cover were chosen, and weren't tested against others. For this record DFT relaxed all but the 128 held atoms of the slab's 294 (GeSi₂₀₃H₉₀), in a periodic cell of 15.37 by 30.75 Å at 90° (4.73 nm²) that is 25 Å high.", "dft": "Plane-wave PAW DFT in our DFT code, with a cutoff of 510 eV (around which the plane waves fade out), the single k-point (0.25, 0.25), Gaussian smearing of 0.02 eV and a dipole correction. Each gas is one molecule in a box, at the same cutoff. Structures were converged on r²SCAN+rVV10's own forces, to 0.03 eV/Å unless a doubt says otherwise, by our optimiser, in which a learned potential only chooses the next point. Each energy is then a single point with a search for lower electronic states, magnetic ones included. The values in HSE06-D3(BJ), rev-vdW-DF2 and RPBE are such single points on r²SCAN+rVV10's structures, and not those methods' own minima or saddles. RPBE has no dispersion term, so can put a state that dispersion binds, as it does a large adsorbed molecule, far too high.", "search": "Paths were searched with the potential PET-MAD (PET-MAD-S 1.6, learned from r²SCAN without spin), with D3(BJ) added. From 2 choices of reacting atoms it relaxed 104 poses with the bonds half made, tried to climb from 20 of them to saddles, and drove the bonds from 10 other starts, and found 7 paths, repeats included. The choices were of these sorts: SiH₂CH₃ goes to the Si atom and H to the Ge atom; SiH₂CH₃ goes to the Ge atom and H to the Si atom. 3 of the lowest paths were then tried in DFT. The record gives one that runs downhill from the gas if there is one, and otherwise the lowest, preferring those without side reactions. Each saddle has a negative curvature in DFT, and was followed down on both sides. A lower path, or another reaction altogether, may exist. Any barrier between the gas and the path's start wasn't searched for in DFT.", "zero_point_terms": "They are harmonic, from the vibrations of 15 atoms at and around the reacting bonds, with all the others held. Each is for r²SCAN+rVV10's own states, and needn't suit a method whose value is between others."}, "known_errors": ["This sort of step missed our check against measurements. Against 3 measured activation energies of hydrides' and HCl's sticking on Si(001) and Ge(001), with zero-point terms added and the lowest of our mechanisms for each, r²SCAN+rVV10 was off by 0.33 eV on average (98% of their mean size), and too low in each. On the same structures the error was 0.26 eV (77%) in HSE06-D3(BJ), 0.21 eV (62%) in rev-vdW-DF2, 0.19 eV (57%) in RPBE. An apparent activation energy of sticking is only a rough measure of the saddle's energy from the gas.", "In 94 random steps of this kind, a second search with two to four times the tries found a path more than 0.1 eV lower, or one with no barrier, in 6, where barriers averaged 1.0 eV. Six slower ones hadn't ended, and neither search can find a mechanism that wasn't among its routes.", "On our structures, mostly of non-metals, VASP's single points repeated 133 of r²SCAN+rVV10's barriers to 0.008 eV on average (1% of their mean size), and 159 reaction energies to 0.012 eV (1%). A finer k-mesh moved such values by under 0.01 eV on average (under 1%), and by 0.17 eV at most.", "Energies are electronic ones, extrapolated to no smearing, with no zero-point, thermal or entropy terms and no spin–orbit coupling. They hold for this slab and coverage, and the slab's size wasn't varied for this case."], "reacting_bonds": {"site_and_mechanism": "SiH₂CH₃ goes to the Ge atom and H to the Si atom", "bonds_to_form": ["Si295–Ge24", "H300–Si23"], "bonds_to_break": ["Si295–H300"]}, "outcome": "One saddle was found on the path.", "values": [{"quantity": "barrier", "definition": "The energy of the saddle less that of the adsorbed complex. The path itself starts 0.04 eV above the latter, and no barrier between those two was calculated.", "eV": {"r²SCAN+rVV10": 0.2, "HSE06-D3(BJ)": 0.27, "rev-vdW-DF2": 0.24, "RPBE": 0.1}, "agreement": "The slab's 3 methods with dispersion span 0.07 eV, or 35% of r²SCAN+rVV10's value.", "zero_point_term_to_add_eV": {"r²SCAN+rVV10": -0.04}}, {"quantity": "saddle's energy from the gas", "definition": "The energy of the saddle less that of the reactants apart. It's negative where the saddle lies below the gas's level.", "eV": {"r²SCAN+rVV10": -0.33, "HSE06-D3(BJ)": -0.41, "rev-vdW-DF2": -0.48, "RPBE": 0.04}, "agreement": "The slab's 3 methods with dispersion agree on the sign, and span 0.15 eV, or 45% of r²SCAN+rVV10's value. RPBE, without dispersion, has the opposite sign to r²SCAN+rVV10.", "zero_point_term_to_add_eV": {"r²SCAN+rVV10": -0.02}}, {"quantity": "reverse barrier", "definition": "The energy of the saddle less that of the path's end.", "eV": {"r²SCAN+rVV10": 2.02, "HSE06-D3(BJ)": 2.08, "rev-vdW-DF2": 1.79, "RPBE": 1.82}, "agreement": "The slab's 3 methods with dispersion span 0.29 eV, or 14% of r²SCAN+rVV10's value.", "zero_point_term_to_add_eV": {"r²SCAN+rVV10": -0.06}}, {"quantity": "adsorption energy", "definition": "The energy of the adsorbed complex less that of the reactants apart. It's negative where the gas binds, before it reacts. Only places near the reacting sites were searched.", "eV": {"r²SCAN+rVV10": -0.53, "HSE06-D3(BJ)": -0.68, "rev-vdW-DF2": -0.72, "RPBE": -0.06}, "agreement": "The slab's 3 methods with dispersion agree on the sign, and span 0.19 eV, or 36% of r²SCAN+rVV10's value. RPBE, without dispersion, has the same sign as r²SCAN+rVV10.", "zero_point_term_to_add_eV": {"r²SCAN+rVV10": 0.02}}, {"quantity": "reaction energy", "definition": "The energy of the path's end less that of the reactants apart. It's negative where the step releases energy. The product is the minimum in which this path ends, and may not be the lowest.", "eV": {"r²SCAN+rVV10": -2.35, "HSE06-D3(BJ)": -2.49, "rev-vdW-DF2": -2.27, "RPBE": -1.78}, "agreement": "The slab's 3 methods with dispersion agree on the sign, and span 0.22 eV, or 9% of r²SCAN+rVV10's value. RPBE, without dispersion, has the same sign as r²SCAN+rVV10.", "zero_point_term_to_add_eV": {"r²SCAN+rVV10": 0.04}}], "rate_constants": {"about": "log₁₀ of rates in s⁻¹ over one saddle at one site, by harmonic transition-state theory. Each takes its method's energies, and r²SCAN+rVV10's quantum vibrations of the atoms that the zero-point terms cover, with those under 50 cm⁻¹ raised to that. The spread is that of the methods with dispersion. It isn't the whole error, since tunnelling, other paths, anharmonic motion and the other atoms' entropy are left out. None is given where a barrier is too low for the theory, or from a molecule that the method binds by under 3kT. They haven't been checked against measurements, and aren't rates of growth or etching.", "tables": [{"of": "From the gas over the saddle. It's for a free site and an ideal gas at 1 Torr, and holds while adsorbed molecules mostly desorb again. None is given where they would mostly fill the site.", "rates": [{"celsius": 400, "log10_per_second": {"r²SCAN+rVV10": 4.1, "HSE06-D3(BJ)": 4.7, "rev-vdW-DF2": null, "RPBE": 1.3}}, {"celsius": 600, "log10_per_second": {"r²SCAN+rVV10": 3.7, "HSE06-D3(BJ)": 4.1, "rev-vdW-DF2": 4.5, "RPBE": 1.5}, "spread_in_decades": 0.8}, {"celsius": 800, "log10_per_second": {"r²SCAN+rVV10": 3.4, "HSE06-D3(BJ)": 3.8, "rev-vdW-DF2": 4.1, "RPBE": 1.7}, "spread_in_decades": 0.7}, {"celsius": 1000, "log10_per_second": {"r²SCAN+rVV10": 3.3, "HSE06-D3(BJ)": 3.6, "rev-vdW-DF2": 3.9, "RPBE": 1.8}, "spread_in_decades": 0.6}]}, {"of": "From the adsorbed complex over the saddle. The molecule can desorb instead, so this doesn't rank gases by how readily they react.", "rates": [{"celsius": 400, "log10_per_second": {"r²SCAN+rVV10": 10.9, "HSE06-D3(BJ)": 10.4, "rev-vdW-DF2": 10.6, "RPBE": null}, "spread_in_decades": 0.5}, {"celsius": 600, "log10_per_second": {"r²SCAN+rVV10": 11.2, "HSE06-D3(BJ)": 10.9, "rev-vdW-DF2": 11.0, "RPBE": null}, "spread_in_decades": 0.3}, {"celsius": 800, "log10_per_second": {"r²SCAN+rVV10": 11.4, "HSE06-D3(BJ)": 11.1, "rev-vdW-DF2": 11.2, "RPBE": null}, "spread_in_decades": 0.3}, {"celsius": 1000, "log10_per_second": {"r²SCAN+rVV10": 11.6, "HSE06-D3(BJ)": 11.3, "rev-vdW-DF2": 11.4, "RPBE": null}, "spread_in_decades": 0.3}]}, {"of": "Backwards from the path's end over the saddle.", "rates": [{"celsius": 400, "log10_per_second": {"r²SCAN+rVV10": -2.1, "HSE06-D3(BJ)": -2.5, "rev-vdW-DF2": -0.3, "RPBE": -0.6}, "spread_in_decades": 2.2}, {"celsius": 600, "log10_per_second": {"r²SCAN+rVV10": 1.3, "HSE06-D3(BJ)": 1.0, "rev-vdW-DF2": 2.7, "RPBE": 2.5}, "spread_in_decades": 1.7}, {"celsius": 800, "log10_per_second": {"r²SCAN+rVV10": 3.5, "HSE06-D3(BJ)": 3.2, "rev-vdW-DF2": 4.6, "RPBE": 4.4}, "spread_in_decades": 1.4}, {"celsius": 1000, "log10_per_second": {"r²SCAN+rVV10": 4.9, "HSE06-D3(BJ)": 4.7, "rev-vdW-DF2": 5.8, "RPBE": 5.7}, "spread_in_decades": 1.1}]}]}, "notes": ["HSE06-D3(BJ)'s values are less sure, since the program warned of the saddle and the adsorbed complex (dispersion reference change)."], "states": {"about": "All of these are r²SCAN+rVV10's, unless a key names another method. An atom's number is its place in the cell, and a bonded neighbour is any atom within about 1.3 times the sum of the covalent radii, which at a saddle can be a mere contact. Energies count from the surface before the step, with any arriving gas far away. An imaginary wavenumber is from DFT's curvature along a direction that the optimiser's model gave, so its size is a lower limit. Stiff vibrations are the harmonic ones above 1300 cm⁻¹, of the atoms around the reacting bonds alone. Bader's charges are left out where their basins were doubtful, and on a slab with covalent bonds between like atoms, where their signs can mislead. Löwdin's are on another scale, and are too positive by the electrons that their orbitals miss, as their mean shows. Atoms' moments are Hirshfeld's. A slab's gap and edges are those of the whole thin slab at its k-points, surface states and underside included, so they aren't the material's own. Those points omit Γ, so they can overstate even the slab's gap, and serve only to compare states. Where a molecule has no bound empty level, its LUMO is a state of its box. The dipole is the whole cell's, and is positive where its positive end is on top.", "in_order": [{"state": "the surface before the step", "is": "a minimum", "bonded_neighbours_Å": {"Si23": "Si55 2.37, Si54 2.38, Si27 2.51", "Ge24": "Si55 2.44, Si56 2.44, Si28 2.58"}, "loewdin_charges_e": {"Si23": 0.04, "Ge24": -0.03, "mean of all atoms": 0.04}, "moments_muB": {"cell": 0.0, "Si23": -0.58, "Ge24": 0.53}, "gap_eV": {"r²SCAN+rVV10": 1.03, "HSE06-D3(BJ)": 1.36}, "band_edges_from_the_vacuum_eV": {"r²SCAN+rVV10": {"highest_filled": -5.07, "lowest_empty": -4.04}, "HSE06-D3(BJ)": {"highest_filled": -5.24, "lowest_empty": -3.88}}, "dipole_e_Å": 0.46}, {"state": "the arriving gas", "is": "a molecule of SiCH₆", "lengths_Å": {"Si295–H300": 1.48}, "stiff_vibrations_per_cm": [1457, 1458, 2216, 2217, 2221, 3039, 3117, 3118], "bonded_neighbours_Å": {"Si295": "H302 1.48, H301 1.48, H300 1.48, C296 1.87", "H300": "Si295 1.48"}, "loewdin_charges_e": {"Si295": 0.74, "H300": -0.1, "mean of all atoms": 0.04}, "homo_lumo_gap_eV": {"r²SCAN+rVV10": 8.06, "HSE06-D3(BJ)": 8.33}}, {"state": "the adsorbed complex", "is": "a minimum off the path, the lowest that was found with the gas whole, which may lie at another site", "energy_eV": -0.53, "lengths_Å": {"Si295–H300": 1.57, "H300–Si23": 1.75, "Si295–Si23": 3.06}, "stiff_vibrations_per_cm": [1433, 1435, 1772, 2242, 2266, 3024, 3103, 3119], "bonded_neighbours_Å": {"Si23": "H300 1.75, Si55 2.36, Si54 2.38, Si27 2.51", "Si295": "H302 1.48, H301 1.48, H300 1.57, C296 1.85", "H300": "Si295 1.57, Si23 1.75"}, "loewdin_charges_e": {"Si23": 0.24, "Si295": 0.86, "H300": -0.09, "mean of all atoms": 0.04}, "gap_eV": {"r²SCAN+rVV10": 1.11, "HSE06-D3(BJ)": 1.47}, "dipole_e_Å": 0.82}, {"state": "the path's start", "is": "a minimum", "energy_eV": -0.49, "lengths_Å": {"Si295–Ge24": 4.09, "H300–Si23": 1.76, "Si295–H300": 1.56}}, {"state": "the saddle", "is": "a saddle", "energy_eV": -0.33, "lengths_Å": {"Si295–Ge24": 3.14, "H300–Si23": 1.73, "Si295–H300": 1.66}, "angles_deg": {"H300–Si295–Ge24": 69, "Si295–H300–Si23": 169}, "imaginary_wavenumber_per_cm": 90, "stiff_vibrations_per_cm": [1434, 1443, 1483, 2164, 2230, 3020, 3090, 3129], "bonded_neighbours_Å": {"Si23": "H300 1.73, Si55 2.35, Si54 2.40, Si27 2.50", "Ge24": "Si55 2.44, Si56 2.52, Si28 2.63", "Si295": "H301 1.48, H302 1.49, H300 1.66, C296 1.86", "H300": "Si295 1.66, Si23 1.73"}, "loewdin_charges_e": {"Si23": 0.22, "Ge24": -0.18, "Si295": 0.76, "H300": -0.11, "mean of all atoms": 0.04}, "gap_eV": {"r²SCAN+rVV10": 1.29, "HSE06-D3(BJ)": 1.64}, "dipole_e_Å": 0.67}, {"state": "the path's end", "is": "a minimum", "energy_eV": -2.35, "lengths_Å": {"Si295–Ge24": 2.38, "H300–Si23": 1.49, "Si295–H300": 3.74}, "stiff_vibrations_per_cm": [1449, 1450, 2149, 2186, 2198, 3023, 3105, 3107], "bonded_neighbours_Å": {"Si23": "H300 1.49, Si55 2.38, Si54 2.39, Si27 2.51", "Ge24": "Si295 2.38, Si55 2.43, Si56 2.44, Si28 2.56", "Si295": "H301 1.49, H302 1.49, C296 1.87, Ge24 2.38", "H300": "Si23 1.49"}, "loewdin_charges_e": {"Si23": 0.16, "Ge24": -0.09, "Si295": 0.64, "H300": -0.06, "mean of all atoms": 0.04}, "gap_eV": {"r²SCAN+rVV10": 1.42, "HSE06-D3(BJ)": 1.86}, "dipole_e_Å": 0.59}]}, "structures": {"about": "Positions in Å of the reacting groups and the atoms that hold them, with the vacuum along +z. The slab is periodic in its plane, so two bonded atoms may be printed a cell apart. The minima and saddles are r²SCAN+rVV10's.", "the path's start": "Si23 7.76 10.70 13.42; Ge24 11.53 10.47 14.17; Si27 7.76 13.20 13.53; Si28 11.47 13.10 13.63; Si54 5.73 9.85 12.53; Si55 9.76 9.82 12.53; Si56 13.39 9.88 12.59; Si295 8.23 10.07 16.55; C296 9.00 11.69 16.97; H297 9.36 11.66 18.00; H298 9.85 11.90 16.32; H299 8.28 12.50 16.89; H300 7.75 10.08 15.06; H301 9.11 8.89 16.62; H302 6.94 9.82 17.24", "the saddle": "Si23 7.81 10.68 13.52; Ge24 11.39 10.54 14.00; Si27 7.77 13.18 13.54; Si28 11.46 13.14 13.60; Si54 5.75 9.85 12.60; Si55 9.69 9.84 12.40; Si56 13.39 9.87 12.63; Si295 9.44 10.11 16.43; C296 10.11 11.71 17.10; H297 9.91 11.77 18.18; H298 11.18 11.81 16.92; H299 9.61 12.56 16.63; H300 8.58 10.24 15.01; H301 10.25 8.89 16.62; H302 8.15 9.84 17.12", "the path's end": "Si23 7.70 10.63 13.73; Ge24 11.51 10.61 13.80; Si27 7.75 13.13 13.57; Si28 11.47 13.16 13.57; Si54 5.76 9.88 12.56; Si55 9.59 9.85 12.51; Si56 13.47 9.87 12.56; Si295 11.33 9.92 16.08; C296 10.43 11.25 17.04; H297 10.28 10.95 18.08; H298 11.00 12.17 17.04; H299 9.45 11.45 16.60; H300 7.72 10.13 15.14; H301 12.69 9.70 16.64; H302 10.59 8.63 16.12"}, "run_times": ["relaxations with the learned potential PET-MAD and D3(BJ) (294 atoms): 78 s on 8 vCPUs (Intel Xeon).", "r²SCAN+rVV10 relaxation in our DFT code, with the learned potential PET-MAD choosing the steps, 10 runs (294 to 302 atoms): 326 to 1,632 s each on 16 vCPUs (AMD EPYC, Intel Xeon).", "a run of our DFT code that needed more memory, 16 runs (294 to 302 atoms): 164 to 5,282 s each on 16 vCPUs (AMD EPYC, Intel Xeon).", "r²SCAN+rVV10 single point in our DFT code, with a search for lower electronic states, 13 runs (294 to 302 atoms): 218 to 1,033 s each on 32 vCPUs (AMD EPYC, Intel Xeon).", "search for the step's paths with the learned potential PET-MAD and D3(BJ) (302 atoms): 12,781 s on 16 vCPUs (AMD EPYC).", "r²SCAN+rVV10 relaxation of a molecule in our DFT code, with the learned potential PET-MAD choosing the steps (8 atoms): 19 s on 8 vCPUs (AMD EPYC).", "r²SCAN+rVV10 single point of a molecule in our DFT code, with a search for lower electronic states (8 atoms): 18 s on 8 vCPUs (AMD EPYC).", "r²SCAN+rVV10 search for saddles and their ends in our DFT code, with the learned potential PET-MAD choosing the steps (302 atoms): 5,131 s on 32 vCPUs (AMD EPYC).", "rev-vdW-DF2 single point of a molecule in our DFT code, with a search for lower electronic states (8 atoms): 14 s on 8 vCPUs (AMD EPYC).", "RPBE single point of a molecule in our DFT code, with a search for lower electronic states (8 atoms): 9 s on 8 vCPUs (AMD EPYC).", "HSE06-D3(BJ) single point of a molecule in our DFT code, with a search for lower electronic states (8 atoms): 14 s on 8 vCPUs (AMD EPYC).", "rev-vdW-DF2 single point in our DFT code, with a search for lower electronic states (294 atoms): 429 s on 32 vCPUs (Intel Xeon).", "RPBE single point in our DFT code, with a search for lower electronic states (294 atoms): 931 s on 16 vCPUs (AMD EPYC).", "HSE06-D3(BJ) single point in our DFT code, with a search for lower electronic states (294 atoms): 44 s on one H200.", "rev-vdW-DF2 single points on 3 structures in our DFT code, with a search for lower electronic states (302 atoms): 515 s on 32 vCPUs (AMD EPYC).", "RPBE single points on 3 structures in our DFT code, with a search for lower electronic states (302 atoms): 1,061 s on 16 vCPUs (AMD EPYC).", "HSE06-D3(BJ) single points on 3 structures in our DFT code, with a search for lower electronic states (302 atoms): 160 s on one H200.", "r²SCAN+rVV10 force constants by finite differences in our DFT code, 4 runs (294 to 302 atoms): 3,167 to 7,371 s each on 16 vCPUs (AMD EPYC, Intel Xeon).", "r²SCAN+rVV10 force constants by finite differences in our DFT code (8 atoms): 98 s on 8 vCPUs (AMD EPYC)."]}